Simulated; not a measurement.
{"material": "amorphous Al₄₅Ge₃₉B₁₆ oxide", "family": "silicate glasses and oxynitrides", "design": {"base": "Al", "second": "B", "second_percent": 16, "third": "Ge", "third_percent": 39, "fourth": null, "fourth_percent": 0, "nitrogen": 0}, "nominal_atomic_percent": {"Al": 16.7, "B": 5.94, "Ge": 14.47, "O": 62.89}, "method": "The learned potential PET-MAD-S 1.6 cooled 6 melts of about 98 atoms (starting temperature 3800 to 4000 K) at 100 to 110 K/ps, with its pressure corrected to DFT's, to 45% of their starting temperature, and then to 300 K in a few ps. r²SCAN+rVV10 then relaxed each glass's atoms and volume at 0 K. Springs kept the hot anions from pairing. So fast a quench leaves more disorder than a real glass has, and the composition may really crystallise or unmix. VASP then calculated the cells in r²SCAN+rVV10 at one k-point, without spin. A cell counts as relaxed if no force is over 0.15 eV/Å. A learned potential proposes how the ions follow a strain or a field, and directions in which it slides are pinned. That can leave one cell's modulus a fifth too high. The moduli are Voigt's averages, an upper bound. Neighbours are counted within 1.32 times the cation's usual distance to its three nearest anions, and their means are over the cations. The mean bond length averages each kind of bond's median. The formation energy is from the elements' crystals and molecules, whose runs had their own cutoff and k-meshes, with no correction. The electrons' responses are plain r²SCAN's. The spectrum is of independent electrons on a finer mesh, with the empty bands raised by HSE06's shift. Tauc's line is fitted where α is 30,000 to 200,000 per cm, and no gap is given where it ends well below the cells' lowest transitions. The index is at 633 nm, from ε∞ in a finite field, with that spectrum's dispersion.", "check_against_measurements": {"summary": "Against measurements on dense films and bulk glasses of oxides and oxynitrides, this method's mean error, and its root-mean-square error in a change, were: density 1% low and 5% (45 cases); Young's modulus 18% low and 21% (29 cases); index 1% high and 3% (34 cases); dielectric constant κ 3% low and 37% (76 cases); Tauc gap 13% low and 23% (31 cases, and 1 with no value). Over amorphous materials of all sorts, they were 1% high and 2% for 50 bond lengths, and 1% high and 13% for 53 coordination numbers. No formation energy or thermal conductivity was compared.", "properties": {"density": {"bar": "met", "least_change_taken_as_resolved": "12%"}, "Young's modulus": {"bar": "missed, with an error in a change of 21% (23% among films), against a bar of 11% and 64% for predicting no change", "least_change_taken_as_resolved": "26%"}, "refractive index": {"bar": "missed, with an error in a change of 4.1% among films, against a bar of 3.5% and 19% for predicting no change", "least_change_taken_as_resolved": "7%"}, "dielectric constant κ": {"bar": "missed, with an error in a change of 37% (45% among films), against a bar of 15% and 90% for predicting no change", "least_change_taken_as_resolved": "57%"}, "Tauc gap": {"bar": "missed, with an error in a change of 23%, against a bar of 9% and 39% for predicting no change", "least_change_taken_as_resolved": "26%"}, "mean bond length": {"bar": "missed, with an error in a change of 2.7% among films, against a bar of 2% and 22% for predicting no change", "least_change_taken_as_resolved": "4%"}, "mean coordination number": {"bar": "missed, with an error in a change of 13% (15% among films), against a bar of 10% and 69% for predicting no change", "least_change_taken_as_resolved": "17%"}}}, "density_g_per_cm3": {"mean": 3.544, "standard_error": 0.033, "cells": 6}, "youngs_modulus_gpa": {"mean": 89.545, "standard_error": 5.19, "cells": 6}, "refractive_index": {"mean": 1.678, "standard_error": 0.005, "cells": 4}, "static_dielectric_constant": {"mean": 7.397, "standard_error": 0.288, "cells": 4}, "tauc_gap_ev": {"mean": 4.788, "standard_error": 0.066, "cells": 4}, "mean_coordination": {"mean": 4.221, "standard_error": 0.029, "cells": 6}, "mean_bond_length_angstrom": {"mean": 1.743, "standard_error": 0.004, "cells": 6}, "formation_energy_ev_per_atom": {"mean": -2.438, "standard_error": 0.006, "cells": 6}, "reuss_lower_bound_on_youngs_modulus_gpa": 78.322, "neighbours": {"Al": {"O": {"number": 4.577, "median_distance_angstrom": 1.814}}, "B": {"O": {"number": 3.086, "median_distance_angstrom": 1.376}}, "Ge": {"O": {"number": 4.282, "median_distance_angstrom": 1.765}}, "O": {"Al": {"number": 1.207, "median_distance_angstrom": 1.814}, "B": {"number": 0.293, "median_distance_angstrom": 1.376}, "Ge": {"number": 0.989, "median_distance_angstrom": 1.765}}}, "spectrum": {"note": "Near and below the gap it includes the defect states that so fast a quench leaves.", "photon_energy_ev": [3.8, 4.3, 4.8, 5.3, 5.8, 6.3, 6.8, 7.3, 7.8], "epsilon_2": [0.0, 0.001, 0.016, 0.069, 0.218, 0.419, 0.619, 0.866, 1.064]}, "notes_on_the_results": {"remarks": ["HSE06's highest filled and lowest empty levels at Γ, which may be a defect's, lie 4.36, 4.43, 4.95, 4.55 eV apart in the cells. It puts the six levels on each side of the gap 1.32 eV further apart, on average, than r²SCAN does.", "Tauc's line is fitted to the cells' mean r²SCAN spectrum of independent electrons, raised by that much, where α is 30,000 to 200,000 cm⁻¹. α first reaches 10,000 cm⁻¹ at 5.30 eV and 100,000 cm⁻¹ at 6.65 eV.", "The cells' own indices are 1.669, 1.686, 1.671, 1.688, and those cells' mean density is 3.540 g/cm³."]}, "run_times": ["melt and quench on the learned potential PET-MAD-S 1.6 (with VASP's single points, to correct its pressure), 6 runs (97 to 100 atoms): 5,701 to 7,486 s each on 4 vCPUs (AMD EPYC).", "r²SCAN+rVV10 relaxation in VASP, 6 runs (97 to 100 atoms): 433 to 2,317 s each on 16 vCPUs (AMD EPYC).", "r²SCAN response to a field in VASP, 4 runs (97 to 100 atoms): 971 to 3,506 s each on 16 vCPUs (AMD EPYC).", "r²SCAN+rVV10 force constants in VASP, 4 runs (97 to 100 atoms): 698 to 1,439 s each on 16 vCPUs (AMD EPYC).", "r²SCAN+rVV10 elastic constants in VASP, 6 runs (97 to 100 atoms): 1,147 to 2,017 s each on 16 vCPUs (AMD EPYC, Intel Xeon).", "HSE06 levels in VASP, 4 runs (97 to 100 atoms): 146 to 198 s each on 16 vCPUs (AMD EPYC).", "r²SCAN optical spectrum in VASP, 4 runs (97 to 100 atoms): 375 to 757 s each on 16 vCPUs (AMD EPYC, Intel Xeon)."]}